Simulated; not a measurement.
{"formula": "NiMnS4", "space_group": "C2/m", "property": "relaxed structure and formation energy", "method": {"name": "r²SCAN+rVV10", "program": "dft", "known_error": "On layered crystals in our tests, it missed measured formation enthalpies by 0.08 eV per atom and volumes by 1.9% on average. Its competing phases and elements may have used any of our builds. Put on one zero, their energies agreed within 0.13 meV per atom in nine of ten, but about one magnetic run in fifty ended in another state."}, "notes": ["A learned potential took the relaxation's first steps, and DFT finished it. No distortion of lower symmetry was looked for, except any that an order of spins or orbitals brings, so the crystal may be unstable against one.", "The hull is built from a list of measured and predicted phases of these elements, in the same method. Most of those were relaxed by a learned potential and then loosely by DFT, which in a few left the potential's cell as it was.", "In our tests the cohesive energies of 22 transition metals missed by 0.4 eV per atom on average, and a compound carries its elements' errors in proportion.", "The states at the Fermi level are averaged over about 0.1 eV.", "A label such as S1 counts that element's sites, in the structure's order.", "Our list of phases has no other structure of this formula, so none was compared.", "Without a U, r²SCAN+rVV10 can turn an insulating sulfide or selenide with moments into a metal, as r²SCAN did GaV₄S₈ in our tests, though most such metals had no gap in HSE06 either.", "r²SCAN+rVV10 can give a metal moments that are too large, or that the real one lacks, and can choose the wrong order."], "values": {"formation_energy_eV_per_atom": -0.545, "energy_above_hull_meV_per_atom": 85, "cohesive_energy_eV_per_atom": 3.99, "band_gap_eV": 0.0, "states_at_fermi_level_per_eV_per_atom": 0.21, "unenhanced_sommerfeld_coefficient_mJ_per_K2_per_mol_of_atoms": 0.49, "density_g_per_cm3": 3.88, "volume_Å3_per_atom": 17.24, "magnetic_order": "antiferromagnetic", "kind_of_order_is_decided_in_this_method": true, "net_moment_μB_per_formula_unit": 0.0, "dimensions_of_bonding": 2, "is_polar": false, "nearest_neighbours_Å": {"Ni–S": 2.27, "Mn–S": 2.32}, "neighbours": {"Ni": "6 S at 2.27 Å [NiS₆ octahedron, angles 85 to 95°]", "Mn": "6 S at 2.32 Å [MnS₆ octahedron, angles 86 to 94°]", "S1": "1 Ni at 2.27 Å and 2 Mn at 2.32 Å", "S2": "2 Ni at 2.27 Å and 1 Mn at 2.32 Å"}, "shortest_distances_of_other_pairs_Å": {"Ni–Mn": 3.34, "Ni–Ni": 3.34, "Mn–Mn": 3.34}, "lowest_mixture_of_other_formulas": [{"formula": "MnS2", "space_group": "P-3m1", "share_of_atoms": 0.5, "formation_energy_eV_per_atom": -0.8, "structure_is_by_analogy": true}, {"formula": "NiS2", "space_group": "Pa-3", "share_of_atoms": 0.5, "formation_energy_eV_per_atom": -0.46, "structure_is_from": "the Materials Project"}], "energy_above_that_mixture_meV_per_atom": 85}, "structure": {"cell": {"a": 12.15, "b": 3.341, "c": 5.774, "beta": 118.06}, "sites": [["Ni", "2a", 0, 0, 0], ["Mn", "2d", 0, 0.5, 0.5], ["S", "4i", 0.1179, 0, 0.4439], ["S", "4i", 0.3854, 0, 0.0459]], "relaxed_in": "r²SCAN+rVV10", "before_relaxation": {"source": "a calculated one from the Alexandria database", "space_group": "C2/m", "cell": {"a": 13.575, "b": 3.336, "c": 5.756, "beta": 113.62}, "sites": [["Ni", "2a", 0, 0, 0], ["Mn", "2d", 0, 0.5, 0.5], ["S", "4i", 0.1038, 0, 0.4259], ["S", "4i", 0.4004, 0, 0.0664]]}}, "notes_on_the_results": {"notes": ["Through its 6 S, Ni shares edges with 2 Ni and 4 Mn. Through its 6 S, Mn shares edges with 4 Ni and 2 Mn.", "The strongest bonds, judged by their lengths, form layers, and the shortest contact between those is S–S at 3.40 Å.", "The formation energy is relative to ferromagnetic fcc Ni, antiferromagnetic δ-Mn (lower in r²SCAN+rVV10 than its usual form) and orthorhombic S₈.", "It has no gap, as the valence and conduction bands overlap, by at least 0.37 eV."]}, "run_times": {"relaxation_and_ground_state": ["The learned potential PET-OMat, first guess at the structure, which DFT may not use (6 atoms): 15 s on 4 vCPUs (AMD EPYC).", "r²SCAN+rVV10 single point, 4 runs (6 atoms): from 6 s (80 k-points, spin-polarised) to 15 s (324 k-points, spin-polarised, light settings) on 4 vCPUs (AMD EPYC), summing to 42 s.", "r²SCAN+rVV10 single point, 20 runs (spin-polarised, light settings): from 6 s (6 atoms, 288 k-points) to 26 s (24 atoms, 120 k-points) on 16 vCPUs (AMD EPYC), summing to 3.8 min.", "r²SCAN+rVV10 relaxation, 5 runs (spin-polarised): from 9 s (6 atoms, 384 k-points, 2 steps) to 43 s (12 atoms, 480 k-points, 6 steps) on 16 vCPUs (AMD EPYC), summing to 2.5 min.", "r²SCAN+rVV10 single point with band energies, 3 runs (12 atoms, 480 k-points, spin-polarised): from 20 s (bands at 15 k-points) to 39 s (bands at 30 k-points) on 16 vCPUs (AMD EPYC), summing to 94 s.", "Together these used 2.1 vCPU-hours."]}}